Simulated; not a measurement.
{"material": "amorphous SiO₂/largely crystalline HfO₂ with an oxide layer of 75% U and 25% Be", "family": "dipole layers between amorphous silica and largely crystalline hafnia", "design": {"dopant": "Be", "codopant": "U", "share": 75}, "added_cations_1e14_per_cm2": {"Be": 1.81, "U": 5.44}, "method": "Learned potentials made this structure. NEP89 quenched the two films, and PET-MAD relaxed them, and then, with every mass set to 25 u, melted the middle of the stack at 5000 K, held it at 3200 K for 4.5 ps, cooled it to 1400 K in 9 ps and then to 100 K, and relaxed it. r²SCAN at 500 eV (PAW, Γ point, dipole correction) then relaxed it for up to 12 steps, towards 0.12 eV/Å. Atoms tagged 0 stayed where the potentials put them, and those tagged 2 moved as one body. The undoped stacks' and crystalline oxides' values were calculated beforehand in the DFT code, with the same PAW files. A threshold shift is the vacuum step of a blank, which is the same stack with a layer of HfO₂, less this stack's.", "check_against_measurements": "This method missed its check: for six elements, differences between mean shifts were 0.32 V off, where 0.25 was allowed and predicting no change gives 0.44. That supports a large change's direction, and not its size. The other quantities are unchecked. No measured shift was compared for Be. No measured shift was compared for U.", "limits": "There is no silicon channel, gate metal or fixed charge, and the layer was put at the interface by hand. The potentials have no explicit long-range electrostatics. PET-MAD's energies favour large dipoles more than r²SCAN's do, so it probably exaggerates differences between layers. The slab's free faces can set its gap. The melt's height is fixed by an assumed volume for each oxide, which the added thickness mostly repeats.", "note": "This is one small glass. Its step scatters from glass to glass by 0.6 to 1.2 V, depending on the layer, so only the mean of many is a prediction. A state's shares are as the DFT code divides it among the atoms, and another division would give other shares.", "zero_of_the_shifts": "The blank only adds HfO₂ to HfO₂, which should shift nothing, yet its vacuum step lies 0.26 ± 0.05 V from that of the stack with no layer, for an unknown cause. So the zero of these shifts is unsure by about that much, and those from the blank were mostly more negative than the measured ones. This layer's mean shift is negative from the blank and positive from the stack with no layer, so the calculation doesn't show which way it moves a threshold.", "threshold_shift_of_all_cells_V": {"mean": -0.044, "standard_error": 0.062, "cells": 123, "mean_from_the_stack_with_no_layer": 0.228}, "r2SCAN": {"vacuum_step_hafnia_less_silica_eV": -1.587, "slab_gap_eV": 2.015, "highest_filled_state_shares": {"O": 0.89, "Si": 0.0, "Hf": 0.03, "U": 0.08, "Be": 0.0}, "lowest_empty_state_shares": {"O": 0.1, "Si": 0.0, "Hf": 0.0, "U": 0.9, "Be": 0.0}, "threshold_shift_V": 0.002, "largest_force_left_eV_per_angstrom": 0.378, "dopants": {"Be": {"effective_coordination_number": 3.43, "oxygen_bond_angstrom": 1.574, "share_of_its_oxygens_on_Si": 0.29, "share_of_its_oxygens_on_Hf": 0.43}, "U": {"effective_coordination_number": 4.44, "oxygen_bond_angstrom": 2.007, "share_of_its_oxygens_on_Si": 0.04, "share_of_its_oxygens_on_Hf": 0.58}}, "Si_O_Si_bridges": 46, "oxygens_on_one_Si": 4, "O_O_bonds": 0}, "structure_from_the_learned_potentials": {"cell_angstrom": [10.5, 10.5, 30.0], "elements": "O O Si O O O O Si O O O Si O O O Si O Si Si O O O O O O O Si O Si Si O O O Si O O Si O Si O Si O O O O Si O O Si O Si O O O O Si O O Si O O Si Si O O Si Si O Si Si O O O Hf O Hf O Hf Hf Hf Hf Hf O O O O O Hf O O O O O O O Hf O Hf O Hf O Hf O O Hf O Hf O Hf O O O Hf O O O O Hf O O O O O Hf O Hf Hf O O O Hf O Hf O O O O Hf O Hf O O O O O O U O O O O O O O U U O O O U O Be U O O O O O O O Be U", "tags": "0111011001111001111101001101100101010000011001100000110001111011000011011112221212222212111212112221222111221211112221221212112112111111222221211111111111111111111111111111", "positions_angstrom": [[8.967, 6.445, 8.304], [5.324, 0.591, 15.115], [2.551, 2.859, 11.787], [5.033, 6.772, 9.858], [9.405, 0.626, 8.19], [8.573, 6.843, 12.547], [9.294, 5.116, 10.485], [9.169, 3.607, 6.435], [5.308, 5.463, 5.476], [5.858, 3.306, 13.316], [7.559, 9.452, 12.39], [7.483, 7.883, 11.939], [3.423, 7.618, 11.721], [7.286, 8.563, 8.068], [1.901, 3.538, 7.717], [0.907, 0.429, 11.777], [10.144, 10.357, 12.567], [2.066, 4.365, 9.112], [9.725, 10.387, 9.555], [2.802, 9.391, 9.75], [4.008, 9.13, 7.556], [3.664, 4.684, 9.213], [6.119, 5.39, 7.909], [0.86, 5.498, 8.977], [4.578, 9.986, 11.454], [9.084, 1.781, 18.978], [3.455, 10.267, 8.552], [8.194, 4.222, 12.593], [3.203, 9.156, 11.302], [6.698, 5.622, 6.357], [3.082, 10.198, 5.395], [0.63, 0.394, 10.185], [2.336, 0.606, 7.728], [7.627, 0.482, 11.798], [7.866, 4.524, 6.01], [1.377, 1.869, 12.312], [9.377, 0.523, 6.563], [7.292, 7.122, 6.001], [1.704, 3.716, 6.114], [3.676, 7.601, 5.261], [1.979, 0.696, 6.133], [8.591, 0.41, 10.532], [5.98, 7.44, 12.3], [3.804, 6.419, 7.441], [4.608, 0.813, 9.075], [4.609, 4.363, 13.325], [6.343, 1.207, 11.101], [8.884, 2.026, 6.111], [8.414, 7.812, 8.978], [9.402, 3.874, 8.02], [4.685, 5.792, 8.632], [0.396, 0.261, 5.986], [1.839, 3.629, 10.536], [1.716, 6.097, 15.076], [2.661, 4.949, 5.551], [9.754, 5.168, 8.925], [0.123, 4.007, 5.753], [0.144, 5.272, 12.846], [7.471, 3.05, 13.415], [4.688, 5.247, 11.959], [7.643, 7.659, 10.358], [7.172, 8.71, 6.434], [9.233, 5.367, 12.111], [3.792, 2.007, 11.2], [8.358, 9.813, 6.065], [4.127, 9.036, 5.94], [3.829, 6.07, 5.858], [2.122, 2.226, 5.557], [4.789, 6.757, 11.468], [4.844, 0.91, 10.704], [5.762, 9.239, 5.768], [9.694, 8.788, 9.268], [7.275, 4.353, 21.079], [7.301, 3.18, 19.322], [3.163, 1.807, 16.4], [3.811, 9.385, 23.204], [0.31, 5.504, 24.684], [2.058, 1.549, 24.308], [3.892, 8.582, 18.805], [7.307, 4.141, 23.214], [5.632, 5.638, 20.565], [2.06, 6.801, 24.312], [9.05, 5.551, 22.733], [7.312, 7.949, 24.739], [9.047, 0.301, 22.721], [0.309, 7.947, 24.735], [1.999, 9.673, 19.041], [0.309, 4.138, 23.21], [7.281, 9.637, 21.117], [7.618, 0.485, 16.558], [5.605, 1.823, 18.612], [5.562, 8.271, 22.924], [7.252, 7.947, 17.345], [2.058, 5.55, 22.729], [3.856, 10.113, 17.394], [0.31, 8.395, 19.402], [7.307, 2.696, 24.737], [7.309, 9.387, 23.205], [9.056, 3.025, 22.921], [9.066, 5.748, 20.619], [9.058, 8.271, 22.92], [0.308, 9.386, 23.206], [7.304, 0.254, 24.679], [1.366, 4.786, 18.86], [7.246, 8.359, 19.491], [7.224, 1.642, 20.69], [9.055, 1.55, 24.307], [5.558, 3.024, 22.923], [2.136, 0.581, 20.597], [5.561, 5.553, 22.731], [0.334, 9.646, 21.067], [0.254, 6.933, 20.809], [0.242, 3.058, 19.346], [3.823, 1.612, 20.769], [3.811, 0.251, 24.677], [2.061, 3.022, 22.918], [0.31, 2.694, 24.73], [9.042, 0.492, 20.618], [5.556, 0.302, 22.719], [3.81, 7.946, 24.735], [9.183, 8.289, 15.371], [2.06, 8.271, 22.92], [9.907, 5.489, 16.393], [5.561, 6.8, 24.317], [7.722, 3.077, 17.344], [4.992, 5.278, 16.587], [5.557, 1.547, 24.307], [5.743, 9.732, 19.009], [3.781, 4.87, 20.996], [0.301, 0.254, 24.677], [5.459, 0.526, 20.592], [0.63, 7.578, 17.419], [1.944, 5.665, 20.601], [10.27, 0.681, 15.061], [0.129, 10.44, 17.467], [0.298, 1.671, 20.853], [7.306, 5.504, 24.695], [9.058, 6.802, 24.316], [3.806, 2.694, 24.737], [3.809, 4.138, 23.211], [2.056, 0.299, 22.725], [0.124, 2.681, 17.024], [3.809, 5.504, 24.686], [5.297, 7.341, 19.608], [4.631, 5.299, 14.636], [2.062, 9.848, 12.212], [9.075, 1.646, 16.608], [2.392, 7.208, 19.411], [7.381, 6.868, 20.87], [1.842, 1.807, 18.86], [0.325, 4.343, 21.094], [9.032, 7.036, 18.952], [9.021, 9.492, 19.263], [3.151, 3.641, 13.073], [1.836, 6.012, 17.031], [5.341, 1.21, 16.782], [9.041, 4.318, 19.211], [0.706, 7.755, 13.492], [5.9, 4.662, 18.83], [0.185, 9.352, 14.357], [7.017, 5.422, 16.235], [0.908, 6.199, 13.738], [8.648, 6.802, 16.733], [1.885, 9.68, 15.484], [5.532, 3.309, 16.259], [7.957, 1.564, 12.947], [7.956, 3.085, 14.961], [3.06, 4.549, 16.865], [3.916, 6.991, 17.243], [3.823, 9.546, 20.923], [7.111, 3.801, 16.081], [1.868, 0.597, 17.049]]}, "structure_after_r2SCAN": {"cell_angstrom": [10.5, 10.5, 30.0], "elements": "O O Si O O O O Si O O O Si O O O Si O Si Si O O O O O O O Si O Si Si O O O Si O O Si O Si O Si O O O O Si O O Si O Si O O O O Si O O Si O O Si Si O O Si Si O Si Si O O O Hf O Hf O Hf Hf Hf Hf Hf O O O O O Hf O O O O O O O Hf O Hf O Hf O Hf O O Hf O Hf O Hf O O O Hf O O O O Hf O O O O O Hf O Hf Hf O O O Hf O Hf O O O O Hf O Hf O O O O O O U O O O O O O O U U O O O U O Be U O O O O O O O Be U", "tags": "0111011001111001111101001101100101010000011001100000110001111011000011011112221212222212111212112221222111221211112221221212112112111111222221211111111111111111111111111111", "positions_angstrom": [[8.967, 6.445, 8.304], [4.662, 0.321, 15.276], [2.47, 2.784, 11.766], [5.042, 6.753, 9.869], [9.405, 0.626, 8.19], [8.49, 6.813, 12.534], [9.222, 5.053, 10.495], [9.169, 3.607, 6.435], [5.308, 5.463, 5.476], [5.72, 3.281, 13.316], [7.599, 9.396, 12.431], [7.4, 7.841, 11.899], [3.347, 7.564, 11.664], [7.286, 8.563, 8.068], [1.901, 3.538, 7.717], [0.894, 0.331, 11.901], [10.138, 10.322, 12.759], [2.055, 4.349, 9.114], [9.72, 10.377, 9.56], [2.765, 9.386, 9.722], [4.008, 9.13, 7.556], [3.644, 4.704, 9.239], [6.119, 5.39, 7.909], [0.86, 5.498, 8.977], [4.552, 9.918, 11.42], [8.343, 1.264, 19.127], [3.455, 10.267, 8.552], [8.128, 4.2, 12.806], [3.16, 9.113, 11.268], [6.698, 5.622, 6.357], [3.082, 10.198, 5.395], [0.571, 0.336, 10.307], [2.336, 0.606, 7.728], [7.593, 0.463, 11.796], [7.866, 4.524, 6.01], [1.329, 1.805, 12.354], [9.377, 0.523, 6.563], [7.292, 7.122, 6.001], [1.704, 3.716, 6.114], [3.676, 7.601, 5.261], [1.979, 0.696, 6.133], [8.555, 0.329, 10.546], [5.9, 7.461, 12.287], [3.804, 6.419, 7.441], [4.608, 0.813, 9.075], [4.462, 4.32, 13.334], [6.3, 1.138, 11.102], [8.884, 2.026, 6.111], [8.414, 7.812, 8.978], [9.402, 3.874, 8.02], [4.685, 5.792, 8.632], [0.396, 0.261, 5.986], [1.79, 3.55, 10.499], [1.144, 5.909, 15.295], [2.661, 4.949, 5.551], [9.754, 5.168, 8.925], [0.123, 4.007, 5.753], [0.055, 5.255, 12.835], [7.32, 2.978, 13.517], [4.643, 5.252, 12.019], [7.606, 7.643, 10.337], [7.172, 8.71, 6.434], [9.134, 5.29, 12.128], [3.737, 1.94, 11.223], [8.358, 9.813, 6.065], [4.127, 9.036, 5.94], [3.829, 6.07, 5.858], [2.122, 2.226, 5.557], [4.724, 6.733, 11.459], [4.797, 0.864, 10.706], [5.762, 9.239, 5.768], [9.693, 8.775, 9.276], [6.536, 3.824, 21.222], [6.541, 2.662, 19.45], [2.53, 1.462, 16.7], [3.062, 8.842, 23.362], [-0.439, 4.96, 24.842], [1.31, 1.005, 24.465], [3.157, 8.123, 18.966], [6.558, 3.598, 23.372], [4.896, 5.133, 20.712], [1.311, 6.257, 24.47], [8.301, 5.008, 22.89], [6.563, 7.406, 24.897], [8.298, -0.243, 22.879], [-0.44, 7.403, 24.893], [1.192, 9.176, 19.135], [-0.44, 3.594, 23.367], [6.54, 9.112, 21.261], [6.785, -0.138, 17.01], [4.788, 1.371, 18.852], [4.813, 7.727, 23.081], [6.649, 7.401, 17.482], [1.309, 5.007, 22.887], [3.102, 9.641, 17.496], [-0.415, 7.836, 19.62], [6.558, 2.153, 24.894], [6.56, 8.844, 23.362], [8.307, 2.481, 23.078], [8.32, 5.189, 20.786], [8.309, 7.727, 23.078], [-0.441, 8.843, 23.364], [6.555, -0.289, 24.836], [0.698, 4.23, 18.976], [6.505, 7.849, 19.64], [6.484, 1.126, 20.835], [8.306, 1.007, 24.464], [4.808, 2.481, 23.081], [1.373, 0.042, 20.767], [4.812, 5.01, 22.888], [-0.386, 9.116, 21.239], [-0.476, 6.368, 21.011], [-0.492, 2.543, 19.486], [3.048, 1.08, 20.974], [3.062, -0.292, 24.835], [1.312, 2.478, 23.075], [-0.44, 2.151, 24.888], [8.289, -0.033, 20.786], [4.807, -0.242, 22.877], [3.061, 7.402, 24.892], [8.64, 7.573, 15.374], [1.31, 7.728, 23.078], [9.383, 4.963, 16.65], [4.812, 6.257, 24.475], [6.841, 2.4, 17.447], [4.427, 4.911, 16.654], [4.808, 1.004, 24.465], [4.995, 9.227, 19.17], [3.05, 4.354, 21.146], [-0.448, -0.29, 24.835], [4.704, 0.034, 20.751], [-0.115, 7.128, 17.602], [1.211, 5.113, 20.751], [8.572, -0.118, 14.893], [-0.767, 9.963, 17.33], [-0.464, 1.15, 20.999], [6.557, 4.961, 24.852], [8.309, 6.258, 24.474], [3.057, 2.15, 24.894], [3.06, 3.594, 23.369], [1.307, -0.245, 22.882], [-0.574, 2.006, 17.108], [3.06, 4.96, 24.844], [4.56, 6.838, 19.751], [4.346, 5.174, 14.706], [2.055, 9.762, 12.216], [8.304, 0.968, 16.864], [1.642, 6.682, 19.56], [6.649, 6.346, 21.004], [1.098, 1.26, 19.026], [-0.412, 3.795, 21.221], [8.343, 6.502, 19.148], [8.315, 8.974, 19.428], [3.022, 3.623, 13.028], [1.206, 5.584, 17.225], [4.619, 0.853, 16.965], [8.298, 3.79, 19.316], [0.437, 7.731, 13.64], [5.211, 4.195, 18.969], [-0.807, 8.988, 14.294], [6.507, 4.903, 16.489], [0.628, 6.163, 13.863], [8.092, 6.271, 16.96], [0.941, 9.857, 15.427], [4.848, 2.975, 16.258], [7.896, 1.581, 12.903], [7.515, 2.756, 15.119], [2.474, 4.191, 16.905], [3.201, 6.587, 17.406], [3.048, 9.024, 21.037], [6.485, 3.305, 16.178], [1.166, 0.153, 17.201]]}, "run_times": ["melt and quench of 2 cells with the learned potential PET-MAD, 64 runs (172 atoms): 2,895 to 4,950 s each on 4 vCPUs (AMD EPYC, Intel Xeon).", "r²SCAN relaxation, 128 runs (172 atoms): 465 to 4,455 s each on 16 vCPUs (AMD EPYC, Intel Xeon).", "HSE06 single point, 4 runs (172 atoms): 569 to 924 s each on 16 vCPUs (AMD EPYC)."]}